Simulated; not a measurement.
{"formula": "MgHf2Cu6", "space_group": "P6/mmm", "property": "optical response and colour of a metal", "method": {"name": "r²SCAN", "program": "dft", "known_error": "In our tests on 21 metals, its reflectance near 633 nm missed the measured one by 4 percentage points in the median, but by 19 to 28 in copper, TiN and AuAl₂, and in an earlier test by 38 in VN."}, "notes": ["The spectrum is that of independent particles, without local fields or spin–orbit coupling. The free electrons' damping isn't calculated, but taken as 0.1 eV. The transitions between bands are smeared by 0.1 eV, and their lifetimes, which would smooth peaks and dips, are left out.", "A reflectance is a flat surface's at normal incidence, and the colour is that of its mirror reflection in daylight. They and ε are means over polarisations. The film is free-standing and has that mean ε, and the sunlight is AM1.5G. The sphere is far smaller than the wavelength, and a value for a range is a mean over photon energy. The dip is the lowest clear local minimum from 390 to 750 nm, and its place is only rough.", "r²SCAN puts the filled d bands of Cu too high, so any transitions from them begin too low, in a true metal by some tenths of an eV.", "The lowest plasmon is taken as the first energy at which ε₁ rises through zero with an ε₂ under 2, or under 5 if that zero is sharp. The strongest peak of energy loss can lie far higher. Over 8 eV ε₁ often grazes zero, so the plasmon can be many eV wide, and another zero could have counted. Its energy hasn't been tested against measurement."], "values": {"unscreened_plasma_energy_of_free_electrons_eV": 4.8, "least_unscreened_plasma_energy_over_polarisations_eV": 4.13, "polarisation_of_plasmon_and_onset": "along c", "lowest_plasmon_eV": 14.03, "interband_onset_eV": null, "reflectance_percent": {"450 nm": 50, "550 nm": 57, "633 nm": 68, "650 nm": 69}, "permittivity_at_633_nm": {"ε1": -12, "ε2": 13}, "dip_in_reflectance": {"wavelength_nm": 410, "reflectance_percent": 47}, "interband_ε2": {"0.5 eV": 95, "0.75 eV": 75, "1 eV": 56, "1.25 eV": 33, "1.5 eV": 20, "2 eV": 12, "3 eV": 11, "5 eV": 6.3}, "plasmonic_quality_−ε1/ε2_at_633_nm": 0.89, "colour_CIELAB": {"L*": 81, "a*": 7, "b*": 8, "C*": 11}, "sunlight_absorbed_by_an_opaque_piece_percent": 32, "daylight_through_a_10_nm_film_percent": 34, "width_of_hyperbolic_range_eV": 0.0, "absorption_of_a_small_sphere_in_water_um2_per_um3": {"400 to 700 nm": 20, "700 to 1350 nm": 3.9}, "mean_interband_ε2_from_800_to_2500_nm": 54}, "structure": {"cell": {"a": 7.313, "c": 2.865}, "sites": [["Mg", "1a", 0, 0, 0], ["Hf", "2c", "1/3", "2/3", 0], ["Cu", "6k", 0.3315, 0, 0.5]], "relaxed_in": "r²SCAN", "starting_structure": "a calculated one from the Alexandria database"}, "ground_state": {"method": "r²SCAN", "program": "dft", "energy_above_hull_meV_per_atom": 103, "magnetic_order": "none"}, "notes_on_the_results": {"notes": ["The free electrons' plasma energy is 4.80 eV (4.1 across c and 5.9 along c). The plasmon is given for light polarised along c, where the crystal conducts best. With the transitions between bands, the lowest plasmon lies at 14.03 eV, where that polarisation's ε₁ rises through zero and ε₂, with the free electrons' part, is 0.82.", "Up to 8 eV, the mean ε₂ of the transitions between bands has a local peak of 14 at 3.2 eV. For light polarised along c, the ε₂ of the transitions between bands is already over 1 at 0.3 eV, the lowest energy that is looked at, so no onset is given. A clear window, in which it stays under 1 just above the plasmon, is looked for only where the plasmon lies under 5 eV.", "At 633 nm, by axis, ε is −9.3 + 12i across c and −18 + 16i along c. Depending on the polarisation, it reflects 65% across c and 75% along c, a contrast of 10 points.", "Between 0.5 and 5 eV, a small sphere of it in water absorbs with its most prominent peak at 2.32 eV, where its cross-section for each volume is 24 μm² per μm³ and ε is −2.7 + 8.3i for the polarisation that absorbs most. By 5 eV that cross-section has risen further, to 82. The sphere's plasmon needs ε₁ near −3.5 and a small ε₂.", "From 2.49 eV to 3.15 eV, ε₁ is negative for one polarisation and positive for another. But to count as hyperbolic it has to be larger in size than ε₂ in both, and no such range is 0.05 eV wide. Within that stretch it comes nearest at 2.96 eV, where ε is 2.6 + 12i across c and −5.7 + 8.4i along c."]}, "run_times": {"this_property": ["r²SCAN single point with independent-particle optics (9 atoms, 540 k-points, 141 bands, k·p interpolation between the k-points): 3.0 min on 4 vCPUs (Intel Xeon)."]}}